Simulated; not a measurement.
{"formula": "HfCoCuIn", "space_group": "F-43m", "property": "magnetic ground state among collinear orders", "method": {"name": "r²SCAN", "program": "dft", "known_error": "On metals of V to Ni other than oxides and halides in our tests, it told rightly whether a magnet has a net moment or is an antiferromagnet in 82 of 96, made strong magnets' net moments 14% too large on average, and gave moments to 13 of 22 that have no magnetic order. Its competing phases and elements may have used any of our builds. Put on one zero, their energies agreed within 0.13 meV per atom in nine of ten, but about one magnetic run in fifty ended in another state."}, "notes": ["The moments are spins alone, and a site's is that within a sphere whose radius is about 0.4 of its atom's shortest bond.", "The values with spin–orbit coupling rest on a further run, with no atom moved and the spins started along c. All the others leave it out.", "r²SCAN puts the magnetic metals Cr, Fe and Co too low in energy beside many of their compounds, so one that has been made can seem unstable, most of all where that element is among its competing phases.", "Plain r²SCAN's moments in the antiferromagnetic metals that we tested were about right where the measured ones are large, but 1 to 2 μB too high where those are about 2 μB or less. Plain r²SCAN also gives moments, small or large, to many metals that have no magnetic order."], "caution": "Some of these results are doubtful; see the notes after them.", "values": {"magnetic_order": "antiferromagnetic", "kind_of_order_is_decided_in_this_method": true, "net_moment_μB_per_formula_unit": 0.0, "site_moments_μB": {"Hf": [0.04, -0.04], "Co": [1.53, -1.53]}, "with_spin_orbit": {"sizes_of_spin_moments_μB": {"Co": 1.52}}, "without_it_on_the_same_k_points": {"sizes_of_spin_moments_μB": {"Co": 1.52}}, "list_of_orders": [{"order": "the ground state's order (spins opposed in half of the Co–Co pairs at 4.47 Å and all at 6.32 Å)", "energy_meV_per_magnetic_atom": -62}, {"order": "spins opposed in 2/3 of the Co–Co pairs at 4.47 Å and 1/3 at 6.32 Å", "energy_meV_per_magnetic_atom": -40}, {"order": "spins opposed in 2/3 of the Co–Co pairs at 4.47 Å and none at 6.32 Å", "energy_meV_per_magnetic_atom": -25}, {"order": "parallel spins", "energy_meV_per_magnetic_atom": 0}]}, "structure": {"cell": {"a": 6.318}, "sites": [["Hf", "4a", 0, 0, 0], ["Co", "4c", 0.25, 0.25, 0.25], ["Cu", "4d", 0.75, 0.75, 0.75], ["In", "4b", 0.5, 0.5, 0.5]], "relaxed_in": "r²SCAN", "starting_structure": "a calculated one from the Open Quantum Materials Database"}, "ground_state": {"method": "r²SCAN", "program": "dft", "energy_above_hull_meV_per_atom": 39}, "notes_on_the_results": {"notes": ["By their coarse meshes of k-points, the list's energies can be several meV off.", "Spins are opposed in half of the Co–Co pairs at 4.47 Å and in all at 6.32 Å. The spins form alternating (111) layers, 3.6 Å apart.", "This is the lowest state found from five collinear starts. The list's distances and energies, per Co, are from rougher runs with fewer k-points, on the structure relaxed from parallel spins. With the two compared states relaxed and with the full k-points, this state lies 58 meV per Co below parallel spins. The list leaves out the state without moments, which lies at +264.", "In its magnetic order, a distortion strains the crystal by up to 0.3% and shifts atoms by up to 0.01 Å, which is averaged out in the structure that is given."]}}